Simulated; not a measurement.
{"formula": "Ti2CoIr", "space_group": "P4/mmm", "property": "magnetic ground state among collinear orders", "method": {"name": "r²SCAN", "program": "dft", "known_error": "On metals of V to Ni other than oxides and halides in our tests, it told rightly whether a magnet has a net moment or is an antiferromagnet in 82 of 96, made strong magnets' net moments 14% too large on average, and gave moments to 13 of 22 that have no magnetic order. Its competing phases and elements may have used any of our builds. Put on one zero, their energies agreed within 0.13 meV per atom in nine of ten, but about one magnetic run in fifty ended in another state."}, "notes": ["The moments are spins alone, and a site's is that within a sphere whose radius is about 0.4 of its atom's shortest bond.", "The values with spin–orbit coupling rest on a further run, with no atom moved and the spins started along c. All the others leave it out.", "The polarisation is averaged over about 0.1 eV.", "Moments that are too large can reverse the polarisation's sign, as they do in iron.", "r²SCAN puts the magnetic metals Cr, Fe and Co too low in energy beside many of their compounds, so one that has been made can seem unstable, most of all where that element is among its competing phases.", "In our tests r²SCAN made most magnetic metals' net moments too large, a few by over half. A weak moment can be several times too large, and even a large one may not be real."], "caution": "Some of these results are doubtful; see the notes after them.", "structure": {"cell": {"a": 4.353, "c": 3.012}, "sites": [["Ti", "2e", 0, 0.5, 0.5], ["Co", "1a", 0, 0, 0], ["Ir", "1c", 0.5, 0.5, 0]], "relaxed_in": "r²SCAN", "starting_structure": "a calculated one from the Open Quantum Materials Database"}, "values": {"magnetic_order": "ferromagnetic", "kind_of_order_is_decided_in_this_method": true, "net_moment_μB_per_formula_unit": 1.75, "magnetisation_T": 0.36, "site_moments_μB": {"Ti": 0.06, "Co": 1.66, "Ir": 0.09}, "spin_polarisation_at_fermi_level_percent": 67, "with_spin_orbit": {"sizes_of_spin_moments_μB": {"Co": 1.66}, "net_spin_moment_μB_per_formula_unit": 1.75}, "without_it_on_the_same_k_points": {"sizes_of_spin_moments_μB": {"Co": 1.66}, "net_spin_moment_μB_per_formula_unit": 1.75}, "list_of_orders": [{"order": "parallel spins", "energy_meV_per_magnetic_atom": 0}, {"order": "spins opposed in none of the Co–Co pairs at 3.01 Å and 1/4 at 4.35 Å", "energy_meV_per_magnetic_atom": 9.9}, {"order": "spins opposed in none of the Co–Co pairs at 3.01 Å and half at 4.35 Å", "energy_meV_per_magnetic_atom": 15.6}, {"order": "spins opposed in half of the Co–Co pairs at 3.01 Å and half at 4.35 Å", "energy_meV_per_magnetic_atom": 24}, {"order": "spins opposed in all of the Co–Co pairs at 3.01 Å and half at 4.35 Å", "energy_meV_per_magnetic_atom": 34}]}, "ground_state": {"method": "r²SCAN", "program": "dft", "energy_above_hull_meV_per_atom": 14}, "notes_on_the_results": {"notes": ["By their coarse meshes of k-points, the list's energies can be several meV off.", "The crystal lies 14 meV per atom above another structure of this formula, one from the Materials Project in space group Fm-3m.", "This is the lowest state found from 11 collinear starts. The list's distances and energies, per Co, are from rougher runs with fewer k-points, on the structure relaxed from parallel spins. With the two compared states relaxed and with the full k-points, the best other state of short period (spins opposed in none of the pairs at 3.01 Å and half at 4.35 Å) lies 14.5 meV per Co higher. An order that turns over less often, as with two layers up and two down, or unevenly, as with one spin in four, lies closer to parallel spins, at +10.6 meV per Co with the full k-points, but isn't counted as the best other state. The list leaves out further states, from +28 up."]}}